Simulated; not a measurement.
{"formula": "CsRb2I3", "space_group": "P-3m1", "property": "orbital make-up of the electronic states", "method": {"name": "r²SCAN+rVV10, with Löwdin's projections of the states", "program": "our DFT code", "known_error": "In our tests on 61 crystals, our DFT code and VASP agreed within 0.05 eV on a centre and 1 point on a share nine times in ten, but another choice of orbitals often changes a share by 10 to 60% of itself, and typically moves a centre by 0.1 eV, or by 0.3 for an early metal's d and 0.7 for a metal's p."}, "notes": ["Our DFT code projects the states on free atoms' orbitals, made orthogonal by Löwdin's method, and our own script averages over energy, so counts and shares are approximate.", "A shell's centre is the mean energy of the middle 80% of its filled states, over all its element's atoms, and its marks are the means around their 10% and 90% points. Its count includes its share of the bonds, so a formally empty shell has one too.", "Energies are from the valence-band top, and states are counted down to −17 eV. A shell may have gaps between its marks, so its centre is a mean and needn't be a level. Weight in a distant band can pull a mark far out, and the centre too.", "The shares of the highest filled and the lowest empty state are means over any states that are degenerate with them. Those within 0.3 eV can differ, since a flatter band nearby can outweigh that state.", "The empty d shell of Cs isn't projected on, so the other atoms' shares take in part of that weight.", "These states are calculated without spin–orbit coupling, which would split Cs 5p, I 5p and Rb 4p.", "The remaining notes are on the crystal's structure and ground state.", "The gap of a halide in r²SCAN+rVV10 is typically 25 to 35% too narrow, by our tests.", "With spin–orbit coupling a gap in r²SCAN+rVV10 is usually too narrow, so it needn't be nearer the real one than the gap without."], "caution": "Some of these results are doubtful; see the notes after them.", "structure": {"cell": {"a": 5.24, "c": 12.91}, "sites": [["Cs", "1a", 0, 0, 0], ["Rb", "2d", "1/3", "2/3", 0.3399], ["I", "1b", 0, 0, 0.5], ["I", "2d", "1/3", "2/3", 0.82]], "relaxed_in": "r²SCAN+rVV10", "starting_structure": "a calculated one from the Open Quantum Materials Database"}, "values": {"filled_shells": {"Cs 5p": {"electrons_per_atom": 6.0, "centre_eV": -6.89, "lower_mark_eV": -6.9, "upper_mark_eV": -6.8}, "Rb 4p": {"electrons_per_atom": 6.0, "centre_eV": -9.37, "lower_mark_eV": -9.5, "upper_mark_eV": -9.2}, "I 5p": {"electrons_per_atom": 5.8, "centre_eV": -0.41, "lower_mark_eV": -0.8, "upper_mark_eV": -0.2}}, "shares_within_0.3_eV_of_the_valence_band_top_percent": {"I 5p": 98, "the rest": 2}, "shares_within_0.3_eV_of_the_conduction_band_bottom_percent": {"I 5p": 2, "the rest": 98}, "shares_of_the_highest_filled_state_percent": {"I 5p": 99, "the rest": 1}, "shares_of_the_lowest_empty_state_percent": {"the rest": 100}}, "ground_state": {"method": "r²SCAN+rVV10", "program": "our DFT code", "energy_above_hull_meV_per_atom": 15, "magnetic_order": "none"}, "notes_on_the_results": {"notes": ["The highest energy at which Cs 5p holds most of the states is −6.77 eV, and the next band begins 5.70 eV above that. The highest energy at which Rb 4p holds most of the states is −9.17 eV, and the next band begins 2.20 eV above that.", "The rest of the states lies in shells that aren't named, such as most elements' outer s, or in no orbital, as between the atoms. At the conduction-band bottom it is so large that the named shells are a poor description. Most metals' empty p shells aren't projected on, so their neighbours' counts and shares take in part of that weight."]}, "run_times": {"this_property": ["Our DFT code, r²SCAN+rVV10 single point with density of states (6 atoms, 108 k-points, 720-point k-mesh for the density of states): 17 s on 16 vCPUs (Intel Xeon)."]}}